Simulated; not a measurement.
{"formula": "Pd2Ga", "space_group": "Pnma", "property": "orbital make-up of the electronic states", "method": {"name": "r²SCAN, with Löwdin's projections of the states", "program": "our DFT code", "known_error": "In our tests on 61 crystals, our DFT code and VASP agreed within 0.05 eV on a centre and 1 point on a share nine times in ten, but another choice of orbitals often changes a share by 10 to 60% of itself, and typically moves a centre by 0.1 eV, or by 0.3 for an early metal's d and 0.7 for a metal's p."}, "notes": ["Our DFT code projects the states on free atoms' orbitals, made orthogonal by Löwdin's method, and our own script averages over energy, so counts and shares are approximate.", "A shell's centre is the mean energy of the middle 80% of its filled states, over all its element's atoms, and its marks are the means around their 10% and 90% points. Its count includes its share of the bonds, so a formally empty shell has one too.", "Energies are from the Fermi level, and states are counted down to −12 eV, or −17 for Ga 4s and Ga 4p. A shell may have gaps between its marks, so its centre is a mean and needn't be a level. Weight in a distant band can pull a mark far out, and the centre too.", "Densities of states are of both spins, and are converged to about 5%, except beside narrow peaks and in dips. Those at the Fermi level are averaged over about 0.1 eV, so beside a steep edge they take in its tail.", "The rest of the states lies in shells that aren't named, such as most elements' outer s, or in no orbital, as between the atoms. Most metals' empty p shells aren't projected on, so their neighbours' counts and shares take in part of that weight."], "caution": "The crystal's structure or ground state is in some doubt; see the notes after the results.", "structure": {"cell": {"a": 5.54, "b": 4.055, "c": 7.798}, "sites": [["Pd", "4c", 0.0411, 0.25, 0.2066], ["Pd", "4c", 0.1633, 0.25, 0.5662], ["Ga", "4c", 0.2063, 0.25, 0.8916]], "relaxed_in": "r²SCAN", "starting_structure": "a measured one from the Crystallography Open Database"}, "values": {"filled_shells": {"Pd 4d": {"electrons_per_atom": 9.3, "centre_eV": -3.11, "lower_mark_eV": -5.0, "upper_mark_eV": -1.4}, "Ga 4s": {"electrons_per_atom": 1.2, "centre_eV": -7.05, "lower_mark_eV": -8.8, "upper_mark_eV": -1.7}, "Ga 4p": {"electrons_per_atom": 2.0, "centre_eV": -3.86, "lower_mark_eV": -6.4, "upper_mark_eV": -0.7}}, "states_at_the_fermi_level_per_eV_per_atom": 0.4, "mean_states_per_eV_per_atom_in_ranges_from_the_fermi_level": {"−1.5 to 0 eV": 0.57, "−0.3 to 0 eV": 0.37, "0 to 0.3 eV": 0.35, "0 to 1.5 eV": 0.27}, "shares_at_the_fermi_level_percent": {"Pd 4d": 49, "Ga 4p": 34, "Ga 4s": 7, "the rest": 10}, "states_at_the_fermi_level_per_eV_per_atom_of_its_element": {"Pd 4d": 0.29, "Ga 4s": 0.087, "Ga 4p": 0.41}}, "ground_state": {"method": "r²SCAN", "program": "our DFT code", "energy_above_hull_meV_per_atom": 0, "magnetic_order": "none"}, "notes_on_the_results": {"notes": ["Within 1.5 eV of the Fermi level the density of states, per eV and atom and averaged over about 0.1 eV, is highest (1.13) at the lower end of that range. Within 1.5 eV of the Fermi level it is lowest (0.19) at +0.75 eV.", "The remaining notes are on the crystal's structure and ground state.", "Learned potentials relaxed some other structures of this formula and put them higher, and DFT didn't calculate them, so one may still be lower."]}, "run_times": {"this_property": ["Our DFT code, r²SCAN single point with density of states (12 atoms, 315 k-points, 1,728-point k-mesh for the density of states): 29 s on 16 vCPUs (AMD EPYC)."]}}